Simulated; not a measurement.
{"formula": "AgCu2GaSe4", "space_group": "Pmn2_1", "property": "relaxed structure and formation energy", "method": {"name": "r²SCAN", "program": "dft", "known_error": "On compounds other than oxides and halides in our tests, it missed measured formation enthalpies by 0.06 eV per atom and volumes by 1.6% on average. Its competing phases and elements may have used any of our builds. Put on one zero, their energies agreed within 0.13 meV per atom in nine of ten, but about one magnetic run in fifty ended in another state."}, "notes": ["A learned potential took the relaxation's first steps, and DFT finished it. No distortion of lower symmetry was looked for, except any that an order of spins or orbitals brings, so the crystal may be unstable against one.", "The hull is built from a list of measured and predicted phases of these elements, in the same method. Most of those were relaxed by a learned potential and then loosely by DFT, which in a few left the potential's cell as it was.", "In our tests the cohesive energies of 22 transition metals missed by 0.4 eV per atom on average, and a compound carries its elements' errors in proportion.", "The states at the Fermi level are averaged over about 0.1 eV.", "A label such as Se1 counts that element's sites, in the structure's order.", "The formation energy is relative to fcc Ag, fcc Cu, α-Ga and trigonal Se.", "Our list of phases has no other structure of this formula, so none was compared."], "structure": {"cell": {"a": 8.006, "b": 6.716, "c": 6.65}, "sites": [["Ag", "2a", 0, 0.1599, 0], ["Cu", "4b", 0.2485, 0.664, 0.0094], ["Ga", "2a", 0, 0.8278, 0.5114], ["Se", "2a", 0, 0.1754, 0.613], ["Se", "2a", 0, 0.8041, 0.1469], ["Se", "4b", 0.2401, 0.6603, 0.6522]], "relaxed_in": "r²SCAN", "before_relaxation": {"source": "a calculated one from the Alexandria database", "space_group": "Pmn2_1", "cell": {"a": 8.084, "b": 6.826, "c": 6.715}, "sites": [["Ag", "2a", 0, 0.1614, 0], ["Cu", "4b", 0.2487, 0.6657, 0.0089], ["Ga", "2a", 0, 0.8268, 0.5101], ["Se", "2a", 0, 0.1743, 0.6122], ["Se", "2a", 0, 0.8064, 0.1429], ["Se", "4b", 0.2408, 0.6578, 0.6504]]}}, "values": {"formation_energy_eV_per_atom": -0.332, "energy_above_hull_meV_per_atom": 44, "cohesive_energy_eV_per_atom": 3.28, "band_gap_eV": 0.0, "states_at_fermi_level_per_eV_per_atom": 0.74, "unenhanced_sommerfeld_coefficient_mJ_per_K2_per_mol_of_atoms": 1.75, "density_g_per_cm3": 5.76, "volume_Å3_per_atom": 22.35, "magnetic_order": "none", "dimensions_of_bonding": 3, "is_polar": true, "nearest_neighbours_Å": {"Cu–Se": 2.38, "Ga–Se": 2.42, "Ag–Se": 2.58}, "neighbours": {"Ag": "4 Se (2 at 2.58 and 2 at 2.61 Å) [AgSe₄ tetrahedron, angles 106 to 115°]", "Cu": "4 Se (3 at 2.38 and 1 at 2.39 Å) [CuSe₄ tetrahedron, angles 104 to 115°]", "Ga": "4 Se (2 at 2.42 and 2 at 2.43 Å) [GaSe₄ tetrahedron]", "Se1": "2 Cu at 2.39 Å, 1 Ga at 2.43 Å and 1 Ag at 2.58 Å", "Se2": "2 Cu at 2.38 Å, 1 Ga at 2.43 Å and 1 Ag at 2.58 Å", "Se3": "2 Cu at 2.38 Å, 1 Ga at 2.42 Å and 1 Ag at 2.61 Å"}, "shortest_distances_of_other_pairs_Å": {"Cu–Ga": 3.87, "Ag–Cu": 3.88, "Ag–Ga": 3.94, "Cu–Cu": 3.98}, "lowest_mixture_of_other_formulas": [{"formula": "Cu2GaSe3", "space_group": "Cc", "share_of_atoms": 0.577, "formation_energy_eV_per_atom": -0.463, "structure_is_from": "OQMD"}, {"formula": "Ag9GaSe6", "space_group": "P2_13", "share_of_atoms": 0.154, "formation_energy_eV_per_atom": -0.242, "structure_is_from": "the Materials Project"}, {"formula": "Cu3GaSe4", "space_group": "I-42m", "share_of_atoms": 0.154, "formation_energy_eV_per_atom": -0.399, "structure_is_from": "OQMD"}, {"formula": "AgSe2", "space_group": "Pnnm", "share_of_atoms": 0.115, "formation_energy_eV_per_atom": -0.088, "structure_is_by_analogy": true}], "energy_above_that_mixture_meV_per_atom": 44}, "notes_on_the_results": {"notes": ["Through its 4 Se, Ag shares corners with 8 Cu and 4 Ga. Through its 4 Se, Cu shares corners with 4 Ag, 4 Cu (Cu–Se–Cu 113 to 115°) and 4 Ga. Through its 4 Se, Ga shares corners with 4 Ag and 8 Cu.", "No lower state came from starting with parallel or opposed spins."]}, "run_times": {"relaxation_and_ground_state": ["The learned potential PET-MAD, first guess at the structure, which DFT may not use (16 atoms): 12 s on 4 vCPUs (AMD EPYC).", "r²SCAN single point, 2 runs (16 atoms): 25 s (96 k-points, light settings) and 30 s (36 k-points, spin-polarised) on 4 vCPUs (AMD EPYC).", "r²SCAN single point, 9 runs: from 12 s (16 atoms, 96 k-points, spin-polarised, light settings) to 89 s (32 atoms, 48 k-points, spin-polarised, light settings) on 16 vCPUs, summing to 5.0 min.", "r²SCAN relaxation (16 atoms, 120 k-points, 5 steps): 38 s on 16 vCPUs (Intel Xeon).", "r²SCAN single point with band energies (16 atoms, 150 k-points, bands at 142 k-points): 28 s on 16 vCPUs (AMD EPYC).", "Together these used 1.7 vCPU-hours."]}}